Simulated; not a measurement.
{"formula": "C14H10N2O5", "space_group": "P2_1", "property": "relaxed structure and formation energy", "method": {"name": "r²SCAN+rVV10", "program": "dft", "known_error": "On molecular and organic crystals with hydrogen in our tests, none with a Hubbard U, it put 14 formation energies 0.1 eV per atom below their measured enthalpies, and made volumes 5% too small, on average. Its competing phases and elements may have used any of our builds. Put on one zero, their energies agreed within 0.13 meV per atom in nine of ten, but about one magnetic run in fifty ended in another state."}, "notes": ["The hull is built from a list of measured and predicted phases of these elements, in the same method. Most of those were relaxed by a learned potential and then loosely by DFT, which in a few left the potential's cell as it was.", "The formation energy leaves out zero-point energy, which matters with so much hydrogen, and in our tests those of compounds rich in N–H bonds lay 0.06 to 0.19 eV per atom below their measured enthalpies.", "The cohesive energy is relative to free atoms, and not to free molecules.", "An organic compound can lie far above the hull and still keep, since its bonds change only over high barriers.", "The groups are judged by their atoms' distances, and leave out bonds to metals.", "A label such as C1 counts that element's sites, in the structure's order.", "The formation energy is relative to graphite, H₂ molecules, O₂ molecules and N₂ molecules.", "Our list of phases has no other structure of this formula, so none was compared.", "In a crystal of molecules, the gap in r²SCAN+rVV10 was typically 35 to 45% narrower than by G₀W₀ in our tests."], "structure": {"cell": {"a": 3.895, "b": 11.963, "c": 12.583, "beta": 92.7}, "sites": [["C", "2a", -0.0016, 0, 0.2509], ["C", "2a", 0.0326, 0.1128, 0.4106], ["C", "2a", 0.0546, 0.0633, 0.7052], ["C", "2a", 0.0376, 0.939, 0.8571], ["C", "2a", 0.0408, 0.6373, 0.476], ["C", "2a", 0.0732, 0.5142, 0.6422], ["C", "2a", 0.0804, 0.6495, 0.235], ["C", "2a", 0.1123, 0.5222, 0.0836], ["C", "2a", 0.1179, 0.9588, 0.7525], ["C", "2a", 0.1635, 0.626, 0.1312], ["C", "2a", 0.1746, 0.0814, 0.1973], ["C", "2a", 0.1973, 0.1962, 0.3549], ["C", "2a", 0.2707, 0.18, 0.249], ["C", "2a", 0.2797, 0.4289, 0.5888], ["H", "2a", 0.0877, 0.4247, 0.7898], ["H", "2a", 0.0893, 0.8578, 0.8924], ["H", "2a", 0.1164, 0.7325, 0.2667], ["H", "2a", 0.1877, 0.5075, 0.0032], ["H", "2a", 0.2267, 0.8928, 0.7053], ["H", "2a", 0.2377, 0.0687, 0.1154], ["H", "2a", 0.2752, 0.2723, 0.3962], ["H", "2a", 0.2882, 0.0153, 0.5688], ["H", "2a", 0.4064, 0.2438, 0.2065], ["H", "2a", 0.4934, 0.79, 0.3908], ["O", "2a", 0.2405, 0.7136, 0.4567], ["O", "2a", 0.3548, 0.3407, 0.6486], ["O", "2a", 0.3218, 0.8106, 0.1073], ["O", "2a", 0.4167, 0.6931, 0.9815], ["O", "2a", 0.3791, 0.4388, 0.4982], ["N", "2a", 0.1329, 0.0753, 0.5985], ["N", "2a", 0.3109, 0.7163, 0.0693]], "relaxed_in": "r²SCAN+rVV10", "before_relaxation": {"source": "a measured one from the Crystallography Open Database", "space_group": "P2_1", "cell": {"a": 4.051, "b": 12.076, "c": 12.771, "beta": 90.29}, "sites": [["C", "2a", 0.0103, 0, 0.2555], ["C", "2a", 0.0246, 0.11, 0.4133], ["C", "2a", 0.039, 0.0604, 0.7059], ["C", "2a", 0.0457, 0.9423, 0.8557], ["C", "2a", 0.0601, 0.6313, 0.4725], ["C", "2a", 0.0731, 0.5125, 0.6402], ["C", "2a", 0.0986, 0.6445, 0.2359], ["C", "2a", 0.1006, 0.5245, 0.0833], ["C", "2a", 0.1148, 0.9602, 0.7521], ["C", "2a", 0.1678, 0.6243, 0.1324], ["C", "2a", 0.1866, 0.0811, 0.2047], ["C", "2a", 0.196, 0.1915, 0.3585], ["C", "2a", 0.2774, 0.1776, 0.2559], ["C", "2a", 0.2805, 0.429, 0.5869], ["H", "2a", 0.0545, 0.4351, 0.7812], ["H", "2a", 0.0982, 0.8728, 0.8864], ["H", "2a", 0.1445, 0.7145, 0.2666], ["H", "2a", 0.1515, 0.5126, 0.0116], ["H", "2a", 0.2154, 0.9034, 0.7119], ["H", "2a", 0.2468, 0.0707, 0.1336], ["H", "2a", 0.2572, 0.2579, 0.3933], ["H", "2a", 0.2799, 0.0331, 0.576], ["H", "2a", 0.3956, 0.2337, 0.2198], ["H", "2a", 0.4963, 0.8062, 0.3752], ["O", "2a", 0.2629, 0.7036, 0.4509], ["O", "2a", 0.3329, 0.3388, 0.6456], ["O", "2a", 0.3557, 0.8041, 0.1112], ["O", "2a", 0.3928, 0.6947, 0.978], ["O", "2a", 0.3956, 0.4382, 0.4985], ["N", "2a", 0.1084, 0.0704, 0.5991], ["N", "2a", 0.3164, 0.7137, 0.0701]]}}, "values": {"formation_energy_eV_per_atom": -0.233, "energy_above_hull_meV_per_atom": 314, "cohesive_energy_eV_per_atom": 5.24, "band_gap_eV": 2.42, "gap_is_direct": true, "least_direct_gap_eV": 2.42, "density_g_per_cm3": 1.62, "volume_Å3_per_atom": 9.45, "magnetic_order": "none", "covalent_groups_of_non_metals_per_formula_unit": {"C14H10N2O5": 1}, "dimensions_of_bonding": 0, "is_polar": true, "nearest_neighbours_Å": {"H–O": 1.0, "H–N": 1.02, "C–H": 1.08, "C–O": 1.23, "O–N": 1.23, "C–C": 1.38}, "neighbours": {"C1, C4, C7, C8, C9, C11, C12 and C13": "1 H at 1.08 to 1.09 Å and 2 C at 1.38 to 1.40 Å (C–C–C 118 to 121°)", "C2 and C6": "3 C at 1.39 to 1.50 Å", "C3 and C10": "2 C at 1.39 to 1.40 Å and 1 N at 1.40 to 1.47 Å", "C5": "1 O at 1.23 Å, 1 N at 1.35 Å and 1 C at 1.50 Å", "C14": "2 O at 1.23 and 1.32 Å (122° apart) and 1 C at 1.48 Å", "H1, H2, H3, H4, H5, H6, H7 and H9": "1 C at 1.08 to 1.09 Å", "H8": "1 N at 1.02 Å, facing 1 O at 1.83 Å (N–H···O 165°)", "H10": "1 O at 1.00 Å, facing 1 O at 1.60 Å (O–H···O 177°)", "O1 and O5": "1 C at 1.23 Å", "O2": "1 H at 1.00 Å and 1 C at 1.32 Å", "O3 and O4": "1 N at 1.23 Å", "N1": "1 H at 1.02 Å and 2 C at 1.35 and 1.40 Å (C–N–C 127°)", "N2": "2 O at 1.23 Å (124° apart) and 1 C at 1.47 Å"}, "lowest_mixture_of_other_formulas": [{"formula": "(NH4)4(CO3)(HCO3)2·H2O", "space_group": "Fmm2", "share_of_atoms": 0.597, "formation_energy_eV_per_atom": -0.915, "structure_is_from": "the Materials Project"}, {"formula": "C", "share_of_atoms": 0.403}], "energy_above_that_mixture_meV_per_atom": 314}, "measured": ["Measured at 120 K: a = 4.051 Å, b = 12.076 Å, c = 12.771 Å and β = 90.29° (Glidewell et al., Acta Crystallographica C, 2006; COD 2014383). The relaxed volume is 6.3% smaller. In the measured cell, the relaxed fractional coordinates put every atom but H within 0.16 Å of its measured place, and every H within 0.30 Å. A measured place of H is often rough, above all where it was found with X-rays, which hardly see H and put it too near the atom that it is bonded to."], "notes_on_the_results": {"notes": ["DFT reaches this structure both by itself and after a learned potential has taken the relaxation's first steps. No distortion of lower symmetry was looked for, except any that an order of spins or orbitals brings, so the crystal may be unstable against one.", "Its volume ends 6% smaller than in the measured structure from which it began. The calculation leaves out thermal and zero-point expansion.", "The strongest bonds, judged by their lengths, form separate C₁₄H₁₀O₅N₂ groups, and the shortest contact between those is H–O at 1.60 Å. Between atoms other than H it is O–O at 2.60 Å.", "No moments survive from a start with parallel spins.", "The band gap is direct, at the zone-boundary point k = (0.5, 0, −0.5). The conduction bands are as low at the zone-boundary point k = (0.5, 0, 0), to within 0.01 eV. Here k is in the reciprocal axes of the conventional cell."]}, "run_times": {"relaxation_and_ground_state": ["The learned potential PET-MAD, first guess at the structure, which DFT may not use (62 atoms): 69 s on 4 vCPUs (AMD EPYC).", "r²SCAN+rVV10 single point, 2 runs (62 atoms, 20 k-points, spin-polarised): 34 s each on 16 vCPUs (Intel Xeon).", "r²SCAN+rVV10 relaxation, 4 runs (62 atoms): from 19 s (20 k-points, 2 steps) to 98 s (20 k-points, 17 steps) on 16 vCPUs (Intel Xeon), summing to 3.6 min.", "r²SCAN+rVV10 single point with band energies, 2 runs (62 atoms, 20 k-points): 11 s (bands at 21 k-points) and 59 s (bands at 76 k-points) on 16 vCPUs.", "Together these used 99 vCPU-minutes."]}}